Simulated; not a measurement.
{"formula": "CaYAgTeSe2", "space_group": "Cmcm", "property": "electric field gradients and quadrupole couplings", "method": {"name": "r²SCAN+rVV10", "program": "dft", "known_error": "In our tests on 74 crystals, 83 quadrupole couplings of various elements lay typically 10% from the measured ones, and within 25% four times in five, though small ones can be far off."}, "notes": ["The gradients are for atoms at rest. Vzz is the tensor's principal value of largest size. A coupling is the size of eQVzz/h, for the isotope's tabulated quadrupole moment Q (Stone, IAEA, INDC(NDS)-0833, 2021).", "Spin–orbit coupling is left out, which can move the gradients at and beside Te. In our tests it moved some heavy elements' by next to nothing, and Bi's in Bi₂Se₃ by over half.", "The remaining notes are on the crystal's structure and ground state.", "r²SCAN+rVV10 puts Cu's and Ag's filled d levels too high, so such a compound's gap is typically 0.6 to 1.1 eV too narrow, and can close."], "structure": {"cell": {"a": 4.095, "b": 13.902, "c": 11.134}, "sites": [["Ag", "4c", 0, 0.4795, 0.25], ["Ca", "4c", 0, 0.7851, 0.25], ["Y", "4a", 0, 0, 0], ["Te", "4c", 0, 0.1114, 0.25], ["Se", "8f", 0, 0.3634, 0.0665]], "relaxed_in": "r²SCAN+rVV10", "starting_structure": "a calculated one from the Open Quantum Materials Database"}, "values": {"sites": {"Ag": {"Vzz_1e21_V_per_m2": 4.36, "asymmetry": 0.01}, "Ca": {"Vzz_1e21_V_per_m2": -1.34, "asymmetry": 0.34, "Vzz_axis": "along a", "isotope": "43Ca", "quadrupole_coupling_size_MHz": 1.32, "highest_NQR_line_MHz": 0.28}, "Y": {"Vzz_1e21_V_per_m2": 4.32, "asymmetry": 0.06}, "Te": {"Vzz_1e21_V_per_m2": 12.7, "asymmetry": 0.56}, "Se": {"Vzz_1e21_V_per_m2": 10.5, "asymmetry": 0.28}}}, "ground_state": {"method": "r²SCAN+rVV10", "program": "dft", "energy_above_hull_meV_per_atom": 98, "magnetic_order": "none"}, "run_times": {"this_property": ["r²SCAN+rVV10 single point with electric field gradients (12 atoms, 144 k-points): 32 s on 4 vCPUs (AMD EPYC)."]}}